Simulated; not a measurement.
{"formula": "CaSi2O5", "space_group": "P-1", "property": "point defect", "of": {"defect": "Li on Ca's site", "site": ["Ca", "2i", 0.113, 0.5291, 0.2134]}, "method": {"name": "r²SCAN supercell at one k-point, searched from several starting structures in PBEsol, corrected for its size, and set against HSE06's band edges", "program": "VASP 6.6.1, with our DFT code for the band edges and the permittivity, and pydefect 0.10.1 for the correction", "known_error": "Twenty-four acceptors' levels were 0.26 eV from measured ones on average, and mostly too deep, and localised holes were up to 0.8 eV too deep; formation energies were 0.5 eV off for Schottky and Frenkel pairs, nearly all in halides, and a like calculation of neutral oxygen vacancies was 0.8 eV off."}, "notes": ["Charges from +1 to −1 were calculated, in a supercell of 128 atoms whose images lie 10.4 Å apart. There, at one mean-value k-point, away from Γ, VASP relaxed eleven defect structures with PBEsol, and then, with r²SCAN, the best at each charge that the defect held. A relaxation stops, often at its first step in the second functional, once it is predicted to gain under 4 meV more in the first or 8 meV in the second, and that gain is counted. One that runs out of steps may have up to 50 meV left. The size correction (after Kumagai and Oba) uses a static permittivity of 8.5 to 10.2 by axis. Of two sites it is on the one that is lowest at a charge of −1, by 0.04 eV in PBEsol. Its other charges were started only there, and on another site its levels may differ.", "The remaining notes are on the crystal's structure and ground state.", "The measured crystal that matches it was made under high pressure, and may be only metastable at normal pressure.", "The gap in r²SCAN is typically 20 to 30% too narrow, by our tests."], "caution": "Some of these results are doubtful; see the notes after them.", "structure": {"cell": {"a": 6.52, "b": 7.243, "c": 7.55, "alpha": 69.52, "beta": 81.62, "gamma": 84.79}, "sites": [["Ca", "2i", 0.113, 0.5291, 0.2134], ["Ca", "2i", 0.318, 0.9587, 0.3202], ["Si", "1a", 0, 0, 0], ["Si", "1h", 0.5, 0.5, 0.5], ["Si", "2i", 0.1581, 0.1841, 0.5785], ["Si", "2i", 0.3, 0.7468, 0.778], ["Si", "2i", 0.3739, 0.3015, 0.93], ["O", "2i", 0.025, 0.8477, 0.2417], ["O", "2i", 0.0696, 0.199, 0.387], ["O", "2i", 0.1204, 0.8054, 0.9339], ["O", "2i", 0.2167, 0.496, 0.9002], ["O", "2i", 0.2496, 0.3998, 0.5386], ["O", "2i", 0.2537, 0.1002, 0.9853], ["O", "2i", 0.3263, 0.9985, 0.6338], ["O", "2i", 0.3846, 0.6893, 0.5809], ["O", "2i", 0.4499, 0.6573, 0.2554], ["O", "2i", 0.4779, 0.2761, 0.1231]], "relaxed_in": "r²SCAN", "starting_structure": "a measured one from the Crystallography Open Database"}, "values": {"host_band_gap_eV": 6.94, "stable_charges": [0, -1], "further_charges_may_be_stable": true, "transition_levels": [{"charges": "0/-1", "above_valence_band_eV": 1.58, "below_conduction_band_eV": 5.35, "kind": "hole localised at the defect"}], "formation_energy_with_fermi_level_at_valence_band_top_eV": {"+1": 2.46, "0": 1.64, "-1": 3.23}, "formation_energy_with_fermi_level_in_mid_gap_eV": -0.24, "growth_for_these_energies": {"favours_the_defect": "most", "chemical_potentials_from_elements_at_0_K_eV": {"Li": -3.14, "Ca": -6.22}, "in_equilibrium_with": ["the phases into which the crystal would decompose, in its place", "O₂ gas at 1000 K and 1 bar", "solid CaSiO₃ from the Materials Project", "solid Li₂Si₂O₅ from the Materials Project"]}, "unpaired_electrons": {"0": 1, "-1": 0}, "capture_of_a_carrier": {"charge_before": 0, "captures": "electron", "zero_phonon_line_eV": 5.35, "relaxation_energy_eV": 1.36, "mean_phonon_energy_meV": 79, "huang_rhys_factor": 17.3, "classical_barrier_to_nonradiative_capture_eV": 2.92, "emission_peak_if_radiative_eV": 3.99, "emission_width_at_300_K_eV": 0.81}}, "ground_state": {"method": "r²SCAN", "program": "our DFT code", "energy_above_hull_meV_per_atom": 62, "magnetic_order": "none"}, "notes_on_the_results": {"notes": ["Aligned by the mean electrostatic potential, HSE06's valence-band top lies 0.86 eV below r²SCAN's, and its conduction-band bottom 0.22 eV above r²SCAN's, whose gap is 5.85 eV with the supercell's settings. Unless it is said below, a deep level stays put while those edges move, so its depth changes by that edge's shift.", "At the level (0/−1) the hole is localised on a single O (one with 1 Ca, 1 Li and 1 Si neighbours). Its energy is taken from the orbital that it empties, in the distorted cell with that orbital filled, since r²SCAN would spread it out, and moves with the valence-band top from r²SCAN to HSE06. It isn't known whether the defect can turn positive, since no starting structure put a second hole into the first one's distortion.", "At a charge of −1, it has 5 O at 2.08 to 2.54 Å, where Ca had 7 O at 2.31 to 2.56 Å (of which 2 O are now 3.02 to 3.16 Å away), and lies 0.5 Å off the site. At a charge of 0 the defect has the localised hole. 72% of its orbital is on one O, with 18% on another O nearby. The first O's bond to Si, of 1.59 Å, lengthens by 0.05 Å, its bond to Li, of 2.22 Å, lengthens by 0.27 Å, and its bond to Ca, of 2.42 Å, lengthens by 0.11 Å.", "These energies put the crystal 62 meV per atom above its competing phases of other formulas, so it is taken as level with them, which narrows the chemical potentials' range or fixes them.", "At a charge of 0 the defect can capture an electron from the conduction-band bottom, which frees 5.35 eV. The atoms then move, by 2.0 amu^½ Å in mass-weighted distance, and give 1.36 eV to phonons, so the emission peaks at 3.99 eV. Of that relaxation, 0.39 eV is the correction for the cell's size, mostly for the ions' polarisation beyond it. The motion and its forces are only those within the cell. By the forces that set off that motion, the phonons' mean energy is 79 meV, and so the Huang–Rhys factor is 17. That makes the band 0.77 eV wide at half its height in the cold, and 0.81 eV at 300 K. The two states' parabolas cross 2.9 eV up, which is the classical barrier to capture without light. Any error in HSE06's gap passes into these energies. Stiff modes rule the phonons' mean energy, so the Huang–Rhys factor is a lower bound. The electron is taken from its band's edge, though by this method it first traps itself in this crystal, by 0.50 eV, which would lower the zero-phonon line by as much. In our tests in GaN, this method's emission peaks were 0.15 to 0.9 eV too low.", "By this method a hole also traps itself in the perfect crystal, by 0.84 eV, so no more than the rest of its depth binds it to the defect.", "O₂ is taken as no richer than at 1000 K and 1 bar, and all else is at 0 K. With the Fermi level less than 3.71 eV below the conduction-band bottom its energy is below zero, so it would form until it had pushed the Fermi level back. No growth is in equilibrium with so unstable a crystal. Its own atoms' chemical potentials are on average 0.06 eV higher than those that are used, and one element's may be many times that, which would shift the formation energies, but not the levels.", "Only the nearest neighbours are listed, so longer bonds may be left out. HSE06 often makes so wide a gap too narrow, by a few tenths of an eV or, in the widest, by over 2 eV, so levels may lie further from one edge or both than is given, and one just inside the true gap may be missed. The edges' error also passes into the formation energies of charged states, and of those with a shallow or localised carrier.", "Another form of this crystal is 1 meV per atom lower, so this one may be unstable to a distortion that this supercell can't hold."]}, "run_times": {"this_property": ["Our DFT code, r²SCAN single point (32 atoms, 36 k-points): 7 s on 16 vCPUs (AMD EPYC).", "Our DFT code, HSE06 single point with band energies (32 atoms, 18 k-points, bands at 2 k-points): 1.8 min on 16 vCPUs (AMD EPYC).", "Our DFT code, r²SCAN single point with band energies (32 atoms, 60 k-points, bands at 4 k-points): 11 s on 16 vCPUs (AMD EPYC).", "Our DFT code, r²SCAN DFPT Γ-point phonons, permittivity and Born charges with their ground state (32 atoms, 36 k-points, further k-points of its own for the field's response): 86 s on 16 vCPUs (AMD EPYC).", "pydefect, finite-size charge corrections, 21 runs: 2 to 5 s each on 4 vCPUs, summing to 57 s.", "Its runs, timed or not, include those on the perfect crystal, and any on an element, but not those behind its hull of competing phases."]}}